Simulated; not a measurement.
{"formula": "Ba3Bi2WO9", "space_group": "P-3c1", "property": "refractive index and optical absorption", "method": {"name": "r²SCAN with spin–orbit coupling, by independent particles, with the shift that would give HSE06's gap without the coupling, and without excitons, local fields or phonons", "program": "dft", "known_error": "In our tests it missed 15 measured gaps of compounds of Tl, Pb or Bi by 0.4 eV on average, mostly too low, and eight refractive indices were 4% too high."}, "notes": ["Each transition is smeared by 0.1 eV, which limits how well an onset is placed.", "The onsets share the error of HSE06's gap. In our tests on 25 oxides of early transition metals to which it gave 2 to 4 eV, HSE06 missed the measured gap, mostly an edge of absorption, by 0.4 eV on average, and was usually too wide.", "The remaining notes are on the crystal's structure and ground state.", "With spin–orbit coupling a gap in r²SCAN is usually too narrow, so it needn't be nearer the real one than the gap without."], "caution": "Some of these results are doubtful; see the notes after them.", "structure": {"cell": {"a": 6.215, "c": 14.686}, "sites": [["Ba", "2a", 0, 0, 0.25], ["Ba", "4d", "1/3", "2/3", 0.0828], ["Bi", "4d", "1/3", "2/3", 0.3339], ["W", "2b", 0, 0, 0], ["O", "6f", 0.4427, 0, 0.25], ["O", "12g", 0.0646, 0.28, 0.9244]], "relaxed_in": "r²SCAN", "starting_structure": "a calculated one from the Open Quantum Materials Database"}, "values": {"refractive_index_at_long_wavelengths": 2.38, "electronic_permittivity": 5.64, "refractive_index_at_589_nm": 2.67, "refractive_index_at_589_nm_by_polarisation": {"across c": 2.7, "along c": 2.61}, "birefringence_at_long_wavelengths": 0.048, "birefringence_at_589_nm": 0.088, "abbe_number": null, "onset_of_direct_absorption_at_1_per_μm_eV": 2.07, "onset_above_band_gap_eV": 0.08, "onset_of_direct_absorption_at_10_per_μm_eV": 2.82, "direct_absorption_at_589_nm_per_μm": 1.4, "efficiency_of_an_ideal_solar_cell_0.5_μm_thick_by_direct_absorption_percent": 20.4}, "ground_state": {"method": "r²SCAN", "program": "dft", "energy_above_hull_meV_per_atom": 33, "magnetic_order": "none"}, "notes_on_the_results": {"notes": ["Every transition is moved up by 0.59 eV, which without the coupling would make the least direct gap 2.76 eV, as in HSE06. The coupling narrows r²SCAN's least direct gap by 0.76 eV, to 1.41 eV, which the shift makes 2.00 eV. It narrows r²SCAN's band gap by 0.76 eV, and the same change turns the 2.76 eV in HSE06 into 2.00 eV.", "The absorption at 589 nm is rough: near that height above the edge, a sum on this k-mesh without the coupling is up to 110% off the converged absorption. The absorption that is given below without the coupling is the converged one.", "Some polarisation reaches 1 per μm at 2.05 eV, and at 2.26 eV all of them do, a spread of 0.21 eV. By axis, it is first reached at 2.05 eV across c and 2.26 eV along c.", "Up to 9 eV, the mean ε₂, smoothed by 0.1 eV, has a peak of 6.7 at 5.7 eV.", "Light of 589 nm lies above the direct gap, so the index there is the real part of a complex one, which we haven't tested and which can change fast with the wavelength. The mean index rises by 0.1716 from 656 to 486 nm, for an Abbe number of 9.7, which doesn't count, since the crystal absorbs at or near those wavelengths.", "Sunlight (AM1.5G) offers 14.7 mA/cm² above the band gap of 2.00 eV, of which a film 500 nm thick on a mirror, with no reflection at its front, absorbs 13.1. With only the radiative loss of a perfect absorber with that gap, a film's efficiency would be 20.4%.", "Without the coupling, by the same functional and shift, absorption would reach 1 per μm at 2.93 eV, which is 0.17 eV above its band gap of 2.76 eV; the spread between polarisations would be 0.20 eV; the index at 589 nm would be 2.45; the Abbe number would be 10.3; a film's efficiency would be 5.8%.", "HSE06's own gap with the coupling is 1.89 eV, where this spectrum takes 2.00.", "The remaining notes are on the crystal's structure and ground state.", "Without spin–orbit coupling, a wide gap in r²SCAN of an oxide of Bi is typically within about 10% of the measured edge of absorption."]}, "run_times": {"this_property": ["HSE06 single point with band energies (30 atoms, 36 k-points, bands at 3 k-points): 69 s on 16 vCPUs (AMD EPYC).", "r²SCAN+SOC single point with band energies (30 atoms, 36 k-points, with a search for the band edges over many further k-points): 34 s on 16 vCPUs (AMD EPYC).", "r²SCAN+SOC single point with independent-particle optics (30 atoms, 50 k-points, 1,350-point k-mesh for the optics, 536 bands): 21 min on 16 vCPUs (AMD EPYC).", "r²SCAN single point with independent-particle optics (30 atoms, 50 k-points, 1,350-point k-mesh for the optics, 268 bands): 2.0 min on 16 vCPUs (AMD EPYC).", "r²SCAN single point with independent-particle optics (30 atoms, 50 k-points, 268 bands, k·p interpolation between the k-points): 2.1 min on 4 vCPUs (AMD EPYC).", "Together these used 6.6 vCPU-hours."]}}